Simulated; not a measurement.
{"formula": "RhPd3Pt2", "space_group": "P4/mmm", "property": "magnetic ordering temperature, exchange couplings and magnons", "method": {"name": "r²SCAN linear response, with a classical Monte Carlo", "program": "The DFT code and UppASD 6.0.2"}, "notes": ["The spins are turned slightly, with all the electrons free to relax, and the energy is mapped on E = −Σ J e·e over pairs of unit vectors, so a positive J favours parallel spins.", "The model leaves out anisotropy, which can hold a collinear order against a small gain.", "The Curie–Weiss temperature is much rougher than an ordering temperature, and can have the wrong sign where couplings compete.", "A coupling's neighbours are the number of such pairs that an atom of its first site has, on average.", "An element's sites are numbered as they come in the structure.", "The values leave out spin–orbit coupling.", "The remaining notes are on the crystal's structure and ground state.", "The magnetic orders were compared without spin–orbit coupling, which is strong on Rh, and can change which is lowest.", "r²SCAN can give a metal moments that are too large, or that the real one lacks, and can choose the wrong order."], "caution": "Some of these results are doubtful; see the notes after them.", "structure": {"cell": {"a": 2.745, "c": 11.883}, "sites": [["Rh", "1a", 0, 0, 0], ["Pd", "1d", 0.5, 0.5, 0.5], ["Pd", "2h", 0.5, 0.5, 0.162], ["Pt", "2g", 0, 0, 0.332]], "relaxed_in": "r²SCAN", "starting_structure": "a calculated one from the Alexandria database"}, "values": {"curie_temperature_K": null, "mean_field_temperature_K": 756, "curie_weiss_temperature_K": 674, "model_keeps_the_order": false, "magnon_bandwidth_meV": null, "mean_spins_with_what_they_induce_μB": {"Rh": 1.17, "Pd1": 0.21, "Pd2": 0.37, "Pt": 0.2}, "chief_couplings": [{"pair": "Rh–Pd2", "distance_Å": 2.73, "neighbours": 8, "J_meV": 19.5}, {"pair": "Rh–Pd2", "distance_Å": 4.75, "neighbours": 16, "J_meV": 1.0}, {"pair": "Rh–Rh", "distance_Å": 2.74, "neighbours": 4, "J_meV": 37.3}, {"pair": "Rh–Rh", "distance_Å": 5.49, "neighbours": 4, "J_meV": -5.8}, {"pair": "Pd1–Pd1", "distance_Å": 2.74, "neighbours": 4, "J_meV": 0.18}, {"pair": "Pd2–Pd2", "distance_Å": 2.74, "neighbours": 4, "J_meV": 4.3}, {"pair": "Pt–Pt", "distance_Å": 2.74, "neighbours": 4, "J_meV": 1.6}, {"pair": "Pd1–Pt", "distance_Å": 2.78, "neighbours": 8, "J_meV": 3.0}, {"pair": "Pd2–Pt", "distance_Å": 2.8, "neighbours": 4, "J_meV": 3.9}]}, "ground_state": {"method": "r²SCAN", "program": "dft", "energy_above_hull_meV_per_atom": 39, "magnetic_order": "ferromagnetic"}, "notes_on_the_results": {"notes": ["In this calculation it is a metal.", "All of one atom's couplings add up to: Rh +264, Pd1 +24.0, Pd2 +129, Pt +30.2 meV. The model fades them out between 12 and 24 Å, and each sum is of the faded ones, though the chief couplings are given whole.", "Cooled in UppASD, the model ends in a spiral with a period of about 48 Å, 0.19 meV per spin below this order. That gain is 0.4% of the cooled state's energy. In that state the Pd1–Pt pairs at 2.78 Å that are parallel in this order have a mean cosine of +0.88, and the Rh–Pd1 pairs at 8.32 Å that are parallel in this order have a mean cosine of +0.64.", "In a classical Monte Carlo (UppASD) the cooled state orders at 280 K, against 756 K in mean field. Since that state isn't the collinear order that was calculated, only the mean-field figure, which is nearly the same for both, is given as a value. Moments this small change their size as they turn, which the model leaves out, so the temperatures may be wrong by a factor of two or more.", "The response is on a k-mesh of 972 points, with a smearing of 0.1 eV.", "A metal's distant couplings converge slowly. In our test on 142 metals of up to 16 atoms, by the force theorem, a k-mesh 1.5 times as fine, with the couplings faded out by 36 Å, changed the mean-field temperature by a median 1%. It changed those stiffnesses and magnon speeds that we would give as values by a median 3%, and one in ten by over 14%, and it reversed the order's stability against small turns in 9 of the metals."]}, "run_times": {"this_property": ["r²SCAN single point (6 atoms, 196 k-points, spin-polarised, light settings): 8 s on 4 vCPUs (Intel Xeon).", "r²SCAN single point with exchange couplings (6 atoms, 972 k-points, spin-polarised): 16 min on 8 vCPUs (Intel Xeon).", "UppASD, classical Heisenberg Monte Carlo temperature scan with the model's ground state (6 spins and 11,716 couplings per cell, supercells of some thousands of spins): 44 min on 4 vCPUs (Intel Xeon).", "UppASD, classical Heisenberg Monte Carlo temperature scan with the model's ground state, repeated with runs 16 times as long (6 spins and 11,716 couplings per cell, supercells of some thousands of spins): 92 min on 16 vCPUs (AMD EPYC).", "Together these used 30 vCPU-hours."]}}